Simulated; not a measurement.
{"formula": "K3LiPa2Te6", "space_group": "C2/m", "property": "a calculation that gave no result", "of": {"calculation": "relaxation and ground state"}, "method": {"name": "r²SCAN+rVV10", "program": "dft"}, "structure": {"cell": {"a": 7.812, "b": 13.533, "c": 8.625, "beta": 107.53}, "sites": [["K", "2a", 0, 0, 0], ["K", "4g", 0, 0.3363, 0], ["Li", "2d", 0, 0.5, 0.5], ["Pa", "4h", 0, 0.167, 0.5], ["Te", "4i", 0.2289, 0, 0.7069], ["Te", "8j", 0.2396, 0.3298, 0.7079]], "relaxed_in": null, "starting_structure": "a calculated one from the Alexandria database"}, "notes_on_the_results": {"notes": ["The electrons settled in another state when the bands were calculated."]}, "run_times": {"relaxation_and_ground_state": ["The learned potential PET-MAD, first guess at the structure, which DFT may not use (12 atoms): 14 s on 4 vCPUs (AMD EPYC).", "r²SCAN+rVV10 single point, 2 runs (12 atoms): 24 s (48 k-points, light settings) and 41 s (3×3×3 k-mesh, spin-polarised) on 4 vCPUs (Intel Xeon).", "r²SCAN+rVV10 single point, 13 runs (spin-polarised): from 9 s (12 atoms, 48 k-points, light settings) to 46 s (24 atoms, 32 k-points, light settings) on 16 vCPUs, summing to 5.7 min.", "r²SCAN+rVV10 relaxation, 5 runs (12 atoms, spin-polarised): from 25 s (48 k-points, 5 steps) to 69 s (100 k-points, 4 steps) on 16 vCPUs (Intel Xeon), summing to 3.4 min.", "r²SCAN+rVV10 relaxation (12 atoms, 48 k-points, spin-polarised, 9 steps): 18 min on 16 vCPUs (Intel Xeon).", "r²SCAN+rVV10 relaxation (12 atoms, 100 k-points, spin-polarised, 2 steps): 5.8 min on 32 vCPUs (Intel Xeon).", "r²SCAN+rVV10 single point with band energies, 3 runs (12 atoms, 100 k-points, bands at 120 k-points, spin-polarised): 56 to 91 s each on 16 vCPUs (Intel Xeon), summing to 3.5 min.", "r²SCAN+rVV10 single point with band energies (12 atoms, 100 k-points, bands at 120 k-points, spin-polarised): 2.8 min on 16 vCPUs (Intel Xeon).", "r²SCAN+rVV10 single point with band energies (12 atoms, 100 k-points, bands at 120 k-points, spin-polarised): 4.2 min on 32 vCPUs (Intel Xeon).", "Together these used 14 vCPU-hours."]}}